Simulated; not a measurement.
{"formula": "Nd3InN", "space_group": "Pm-3m", "property": "phonon-limited electrical resistivity", "method": {"name": "Harmonic phonons and their coupling to the electrons by linear response in r²SCAN, without spin–orbit coupling, and then the Boltzmann equation, whose result our own script scales to the converged plasma energy", "program": "our DFT code", "known_error": "In our tests it gave 0.35 to 1.6 times the measured resistivities of 37 compounds, and typically 0.85 times, but no crystal in those tests has 4f moments."}, "notes": ["The mesh of phonons stands for a supercell 15 Å wide. The electrons' smearing of 0.4 eV, with which the phonons were calculated, can hide a weak charge-density wave. For the sums over the Fermi surface, the phonons and their coupling were interpolated onto a much denser mesh.", "The wire is a square one along an edge of the cubic cell, whose walls scatter every electron diffusely. Wires in other directions may differ: in our two tests on cubic metals, they gave up to 7% more in NiAl, and about twice as much in ReO₃.", "The 4f moments of Nd, which would scatter the carriers too, are left out.", "In our tests on 20 superconductors, λ in r²SCAN was typically 1.5 times the value inferred from experiment.", "The remaining notes are on the crystal's structure and ground state.", "Nd is calculated as trivalent, with its 4f electrons held in the core, so their moment and levels are left out. Its PAW file is pslibrary's, regenerated with an added f projector that was set by agreement with VASP."], "caution": "Some of these results are doubtful; see the notes after them.", "structure": {"cell": {"a": 5.027}, "sites": [["Nd", "3c", 0, 0.5, 0.5], ["In", "1a", 0, 0, 0], ["N", "1b", 0.5, 0.5, 0.5]], "relaxed_in": "r²SCAN", "starting_structure": "a measured one from the Crystallography Open Database"}, "values": {"resistivity_300K_microohm_cm": 31, "resistivity_rise_300K_percent_per_K": 0.37, "resistivity_77K_microohm_cm": 5.2, "resistivity_of_8nm_wire_along_best_of_three_axes_300K_microohm_cm": 54, "current_weighted_mean_free_path_300K_nm": 8.7, "drude_lifetime_300K_fs": 15, "electronic_thermal_conductivity_by_wiedemann_franz_300K_W_per_m_K": 24, "plasma_energy_eV": 3.2, "root_mean_square_fermi_speed_1e6_m_per_s": 0.53, "states_of_both_spins_at_fermi_level_per_eV_per_atom": 0.36, "electron_phonon_coupling_lambda": 0.27, "transport_electron_phonon_coupling": 0.3, "phonon_energy_below_which_half_of_the_transport_coupling_lies_meV": 14, "phonon_energy_below_which_half_of_the_resistivity_at_77K_lies_meV": 11}, "ground_state": {"method": "r²SCAN", "program": "our DFT code", "energy_above_hull_meV_per_atom": 0, "magnetic_order_without_4f_moments": "none"}, "notes_on_the_results": {"notes": ["In μΩ cm, the resistivity is 1207 times the transport coupling, λ_tr, over the square of the plasma energy in eV, times 0.94 for how fully 300 K excites the phonons, and times 0.96 for the rest: the current favours the states that scatter least, and the bands change within kT of the Fermi level. The rise with temperature and the value at 77 K are by Ziman's formula, which at 77 K lay 10 to 80% above the full Boltzmann equation in our tests.", "The mean free path isn't scaled to the converged plasma energy, and its convergence with the mesh for the Fermi surface wasn't checked. With an eighth of the points on the mesh for the Fermi surface, the resistivity comes out within 1%, and the wire's differs by under 1%. The full mesh's density of states is within 3% of the converged one. The phonons' own mesh wasn't refined. The phonons were calculated directly at none of the wavevectors that would double the primitive cell, so an instability there could be missed."]}, "run_times": {"this_property": ["Our DFT code, r²SCAN single point, 2 runs (5 atoms): 5 s (5×5×5 k-mesh) and 8 s (686 k-points) on 4 vCPUs (Intel Xeon).", "Our DFT code, r²SCAN relaxation (5 atoms, 500 k-points, 2 steps): 11 s on 4 vCPUs (Intel Xeon Platinum 8124M).", "Our DFT code, r²SCAN DFPT electron–phonon coupling with its ground state, Boltzmann resistivity and Eliashberg equations (5 atoms, 6×6×6 k-mesh, 3×3×3 q-mesh, 16×16×16 fine k- and q-mesh): 2.4 min on 16 vCPUs (AMD EPYC).", "Together these used 40 vCPU-minutes."]}}